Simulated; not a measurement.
{"formula": "CdCr2S4", "space_group": "Fd-3m", "property": "sound speeds, the Debye temperature, and rough estimates of the thermal conductivity", "method": {"name": "Christoffel's equation for sound, starting from the crystal as relaxed in vdW-DF2", "program": "VASP 6.6.1", "run_in": "vdW-DF2", "by_quantity": ["Debye temperature, longitudinal speed of sound, transverse speed of sound: vdW-DF2, from the elastic constants"], "in_general": "The elastic constants, from strained cells in the ground state's own method, give the speeds and the Debye temperature. Cahill's model gives the conductivity of a glass, and Slack's formula a rough one for the crystal, with no scattering calculated and the anharmonicity guessed from Poisson's ratio. In our test on 51 measured crystals, with r²SCAN's elastic constants, Slack's was typically off by a factor of 2.6, either way. The ground state's own program gives the stresses. Our own scripts fit the elastic constants to them, and apply the published formulas."}, "structure": {"origin_choice": 2, "cell": {"a": 10.569}, "sites": [["Cd", "8a", 0.125, 0.125, 0.125], ["Cr", "16d", 0.5, 0.5, 0.5], ["S", "32e", 0.2657, 0.2657, 0.2657]], "relaxed_in": "vdW-DF2", "starting_structure": "a measured one from the Crystallography Open Database"}, "values": {"longitudinal_sound_speed_of_a_polycrystal_in_km/s": 5.37, "shear_sound_speed_of_a_polycrystal_in_km/s": 2.79, "Debye_mean_of_the_sound_speeds_in_km/s": 3.1, "highest_sound_speed_in_any_direction_in_km/s": 5.66, "lowest_sound_speed_in_any_direction_in_km/s": 2.28, "acoustic_impedance_of_a_polycrystal_in_MRayl": 20.8, "Debye_temperature_from_the_elastic_constants_in_K": 334, "least_lattice_thermal_conductivity_at_300_K_by_Cahill's_model_in_W/(m_K)": 0.73, "lattice_thermal_conductivity_at_300_K_by_Slack's_formula_in_W/(m_K)": 2.6}, "notes_on_the_results": {"notes": ["Sound, from the elastic constants by VASP's vdW-DF2: in a polycrystal 5.37 km/s lengthwise and 2.79 in shear, from a bulk modulus of 71.4 GPa, a shear modulus of 30.2 GPa and a density of 3.88 g/cm³. Its acoustic impedance is 20.8 MRayl.", "The three waves' speeds in km/s are 5.03, 3.20 and 3.20 along a. Over all directions they range from 2.28 to 5.66.", "Debye temperature: 334 K, from a mean speed of 3.10 km/s, which is over the single crystal's directions and weights the slowest waves most.", "Cahill's model gives 0.73 W/(m K) at 300 K for the conductivity that its lattice would have as a glass, which is roughly the least that it could have.", "Slack's formula gives 2.6 W/(m K) at 300 K, for 14 atoms in the primitive cell and a Grüneisen parameter of 1.87, which is only guessed from Poisson's ratio, 0.31. No scattering of phonons was calculated."]}, "run_times": {"this_calculation": ["The learned potential PET-OMat, finite-difference Hessian to precondition DFT's relaxation, 3 runs (14 atoms): 9 to 10 s each on 4 vCPUs (AMD EPYC), summing to 29 s.", "VASP, vdW-DF2 relaxation in a fixed cell for the elastic constants, 3 runs (14 atoms, 6×6×6 k-mesh, spin-polarised): from 5.5 min (2 steps) to 19 min (4 steps) on 16 vCPUs (AMD EPYC), summing to 41 min.", "Together these used 11 vCPU-hours."]}}